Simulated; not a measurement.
{"formula": "NaPb2CrCl8", "space_group": "P2/m", "property": "magnetic ground state among collinear orders", "method": {"name": "r²SCAN+U+rVV10 (U = 1 eV on Cr)", "program": "dft", "known_error": "On oxides and halides with a U in our tests, it told rightly whether a magnet has a net moment or is an antiferromagnet in 158 of 184, missed measured ordered moments by 0.3 μB on average, and gave an order to 10 of 11 that really have none. Its competing phases and elements may have used any of our builds. Put on one zero, their energies agreed within 0.13 meV per atom in nine of ten, but about one magnetic run in fifty ended in another state."}, "notes": ["The moments are spins alone, and a site's is that within a sphere whose radius is about 0.4 of its atom's shortest bond.", "The values with spin–orbit coupling rest on a further run, with no atom moved and the spins started along c. All the others leave it out.", "In our tests on five chlorides and bromides, the gap in r²SCAN with a U was up to 1.5 eV too narrow."], "caution": "Some of these results are doubtful; see the notes after them.", "structure": {"cell": {"a": 6.161, "b": 8.044, "c": 6.487, "beta": 91.02}, "sites": [["Na", "1a", 0, 0, 0], ["Pb", "2l", 0.5, 0.2594, 0.5], ["Cr", "1b", 0, 0.5, 0], ["Cl", "2m", 0.2583, 0, 0.657], ["Cl", "2n", 0.1975, 0.5, 0.6925], ["Cl", "4o", 0.2278, 0.2856, 0.1321]], "relaxed_in": "r²SCAN+U+rVV10 (U = 1 eV on Cr)", "starting_structure": "a calculated one from the Alexandria database"}, "values": {"magnetic_order": "antiferromagnetic", "kind_of_order_is_decided_in_this_method": true, "net_moment_μB_per_formula_unit": 0.0, "site_moments_μB": {"Cr": [2.75, -2.75]}, "with_spin_orbit": {"sizes_of_spin_moments_μB": {"Cr": 2.75}}, "without_it_on_the_same_k_points": {"sizes_of_spin_moments_μB": {"Cr": 2.75}}, "list_of_orders": [{"order": "the ground state's order (spins opposed in all of the Cr–Cr pairs at 6.16 Å, none at 6.49 Å and none at 8.04 Å)", "energy_meV_per_magnetic_atom": -1.2}, {"order": "spins opposed in all of the Cr–Cr pairs at 6.16 Å, none at 6.49 Å and all at 8.04 Å", "energy_meV_per_magnetic_atom": -1.2}, {"order": "spins opposed in all of the Cr–Cr pairs at 6.16 Å, all at 6.49 Å and none at 8.04 Å", "energy_meV_per_magnetic_atom": -1.2}, {"order": "spins opposed in all of the Cr–Cr pairs at 6.16 Å, all at 6.49 Å and all at 8.04 Å", "energy_meV_per_magnetic_atom": -1.1}, {"order": "parallel spins", "energy_meV_per_magnetic_atom": 0}]}, "ground_state": {"method": "r²SCAN+U+rVV10", "program": "dft", "energy_above_hull_meV_per_atom": 75}, "notes_on_the_results": {"notes": ["By their coarse meshes of k-points, the list's energies can be several meV off.", "Spins are opposed in all of the Cr–Cr pairs at 6.16 Å and in none at 6.49 Å. The spins form alternating (100) layers, 6.2 Å apart. With its spins parallel, the net moment is 3.00 μB per formula unit, which counts the spin outside the spheres too.", "This is the lowest state found from nine collinear starts. The list's distances and energies, per Cr, are from rougher runs with fewer k-points, on the structure relaxed from parallel spins. With the full k-points, and relaxed only where that promised a gain, this state lies 1.2 meV per Cr below parallel spins. Relaxing this order promised next to no gain, so its structure is the one to which the parallel start relaxed. The list leaves out further states, from −0.9 up."]}}